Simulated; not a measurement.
{"formula": "LuCu6O8", "space_group": "Fm-3m", "property": "optical response and colour of a metal", "method": {"name": "r²SCAN", "program": "dft", "known_error": "In our tests on 21 metals, its reflectance near 633 nm missed the measured one by 4 percentage points in the median, but by 19 to 28 in copper, TiN and AuAl₂, and in an earlier test by 38 in VN."}, "notes": ["The spectrum is that of independent particles, without local fields or spin–orbit coupling. The free electrons' damping isn't calculated, but taken as 0.1 eV. The transitions between bands are smeared by 0.1 eV, and their lifetimes, which would smooth peaks and dips, are left out.", "A reflectance is a flat surface's at normal incidence, and the colour is that of its mirror reflection in daylight. They and ε are means over polarisations. The film is free-standing and has that mean ε, and the sunlight is AM1.5G. The sphere is far smaller than the wavelength, and a value for a range is a mean over photon energy. The dip is the lowest clear local minimum from 390 to 750 nm, and its place is only rough.", "The remaining notes are on the crystal's structure and ground state.", "Without a U, r²SCAN can turn an insulating oxide or halide with moments into a metal.", "r²SCAN can give a metal moments that are too large, or that the real one lacks, and can choose the wrong order."], "caution": "Some of these results are doubtful; see the notes after them.", "values": {"unscreened_plasma_energy_of_free_electrons_eV": null, "lowest_plasmon_eV": null, "interband_onset_eV": null, "reflectance_percent": {"450 nm": 21, "550 nm": 19, "633 nm": 24, "650 nm": 24}, "permittivity_at_633_nm": {"ε1": 2.7, "ε2": 5.0}, "dip_in_reflectance": {"wavelength_nm": 540, "reflectance_percent": 19}, "interband_ε2": {"0.5 eV": 12, "0.75 eV": 7.1, "1 eV": 9.1, "1.25 eV": 7.9, "1.5 eV": 6.1, "2 eV": 4.7, "3 eV": 4.3, "5 eV": 2.6}, "colour_CIELAB": {"L*": 52, "a*": 5, "b*": -1, "C*": 5}, "sunlight_absorbed_by_an_opaque_piece_percent": 74, "daylight_through_a_10_nm_film_percent": 67, "width_of_hyperbolic_range_eV": null, "absorption_of_a_small_sphere_in_water_um2_per_um3": {"400 to 700 nm": 17, "700 to 1350 nm": 10}, "mean_interband_ε2_from_800_to_2500_nm": 8.1}, "structure": {"cell": {"a": 9.185}, "sites": [["Lu", "4a", 0, 0, 0], ["Cu", "24d", 0, 0.25, 0.25], ["O", "32f", 0.1432, 0.1432, 0.1432]], "relaxed_in": "r²SCAN", "starting_structure": "a calculated one, made by putting other elements into a structure from the Materials Project or the Crystallography Open Database and relaxing it with the learned potential PET-OMat"}, "ground_state": {"method": "r²SCAN", "program": "dft", "energy_above_hull_meV_per_atom": 44, "magnetic_order": "ferrimagnetic"}, "notes_on_the_results": {"notes": ["In this method it is a semimetal, whose few free carriers depend on how the Fermi level is smeared. Their plasma energy comes out about 0.9 eV, which is too rough to count as a value, and the plasmon gets none either.", "Up to 8 eV, the mean ε₂ of the transitions between bands has local peaks of 4.7 at 3.2 eV, 3.7 at 5.5 eV and 2.5 at 7.3 eV. It is already over 1 at 0.3 eV, the lowest energy that is looked at, so no onset is given.", "At 633 nm, depending on the polarisation, the reflectance runs from 21 to 30%, a contrast of 10 points by the unrounded values.", "Between 0.5 and 5 eV, a small sphere of it in water absorbs with its most prominent peak at 3.64 eV, where its cross-section for each volume is 40 μm² per μm³ and ε is 1.0 + 3.5i for the polarisation that absorbs most. The sphere's plasmon needs ε₁ near −3.5 and a small ε₂.", "From 0.42 eV to 0.57 eV, ε₁ is negative for one polarisation and positive for another. But to count as hyperbolic it has to be larger in size than ε₂ in both, and no such range is 0.05 eV wide. Within that stretch it comes nearest at 0.52 eV, where ε is −0.76 + 13i at 38° from a and 8.3 + 7.1i at 55° from a.", "r²SCAN puts the filled d bands of Cu too high, so any transitions from them begin too low, in a true metal by some tenths of an eV. These are the figures of the magnetic order that is given, and can change much with that order. The plasma energy and colour can be far off if the moments are false. Its magnetic order, with its orbitals, has less symmetry than the structure, and so adds to any difference between polarisations. Domains, or warmth, would average that part out.", "The order of its spins splits polarisations that the structure makes alike, so its contrast between polarisations and any hyperbolic range may owe something to that order, and aren't given as values.", "The remaining notes are on the crystal's structure and ground state.", "In its magnetic order, a distortion strains the crystal by up to 0.4% and shifts atoms by up to 0.02 Å, which is averaged out in the structure that is given."]}, "run_times": {"this_property": ["r²SCAN single point with independent-particle optics (15 atoms, 8×8×8 k-mesh, 67 empty bands, spin-polarised): 82 min on 16 vCPUs (AMD EPYC)."]}}